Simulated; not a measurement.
{"formula": "Mg5PdSn", "space_group": "P4/mmm", "property": "Mössbauer parameters", "of": {"nucleus": "119Sn"}, "method": {"name": "r²SCAN", "program": "dft", "known_error": "In our tests its isomer shifts missed 27 measured ones by 0.12 mm/s on average, and its splittings were typically a quarter off, and too large for tin(II)."}, "notes": ["The parameters are for atoms at rest. Velocities are for the γ ray of 23.87 keV. The splitting has the sign of eQVzz, for the excited level's tabulated quadrupole moment Q of −132 mb (Stone, IAEA, INDC(NDS)-0833, 2021).", "The isomer shift is against CaSnO₃ or SnO₂, from the density at the nucleus by a straight line that is fitted to the measured shifts of 27 sites. How well it ranks similar crystals hasn't been tested.", "Spin–orbit coupling is left out, which can move the gradients at and beside Sn. In our tests it moved some heavy elements' by next to nothing, and Bi's in Bi₂Se₃ by over half."], "structure": {"cell": {"a": 4.576, "c": 7.156}, "sites": [["Mg", "1a", 0, 0, 0], ["Mg", "4i", 0, 0.5, 0.2502], ["Pd", "1c", 0.5, 0.5, 0], ["Sn", "1b", 0, 0, 0.5]], "relaxed_in": "r²SCAN", "starting_structure": "a calculated one from the Alexandria database"}, "values": {"sites": {"Sn": {"isomer_shift_mm_per_s": 1.94, "quadrupole_splitting_mm_per_s": -1.03, "Vzz_1e21_V_per_m2": 12.4, "asymmetry": 0, "Vzz_axis": "along c"}}}, "ground_state": {"method": "r²SCAN", "program": "dft", "energy_above_hull_meV_per_atom": 99, "magnetic_order": "none"}, "notes_on_the_results": {"notes": ["By Löwdin's projections, Sn's valence shell holds 1.77 s and 4.49 p electrons, of which the p orbital along the axis of Vzz holds 1.42 electrons, and the two across it 1.53 each on average. These counts move charge from anions to cations, so they compare only between sites with like neighbours, and to about 0.03 electron. In our tests an imbalance of under 0.2 electron followed the gradient poorly. In a few test crystals an s electron was worth about +3.6 mm/s of shift, and a p electron −0.4."]}, "run_times": {"this_property": ["r²SCAN single point with electric field gradients (7 atoms, 2,592 k-points): 9 s on 16 vCPUs (AMD EPYC).", "r²SCAN single point with electric field gradients (7 atoms, 1,176 k-points): 8 s on 4 vCPUs (AMD EPYC).", "r²SCAN single point (7 atoms, 576 k-points): 9 s on 4 vCPUs (AMD EPYC).", "Together these used 3.5 vCPU-minutes."]}}